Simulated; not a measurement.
{"formula": "LaCoSi", "space_group": "P4/nmm", "property": "surface energy and work function", "of": {"face": "(0 0 1)", "termination": "La, with Si at 1.09 Å beneath it as cut"}, "method": {"name": "r²SCAN+rVV10 on a slab", "program": "dft", "known_error": "In our r²SCAN tests on four faces of Fe and Ni, work functions were 0.25 to 1.0 eV too low, and Fe's mean surface energy matched measurement; other magnets' are untested."}, "notes": ["The slab was started in the crystal's magnetic order, and no other was tried at the face.", "The surface stress is rough: in our test on one face of a metal, it went from 0.8 to 1.9 N/m with the mesh and the thickness.", "The moments are sizes, for each element's outermost atoms, however deep those lie. Each is within a sphere whose radius is about 0.4 of its atom's shortest bond, so a change in that bond at the face changes the value by that alone.", "The slab is bare and stoichiometric. A learned potential (PET-OMat) chose its cut and starting positions, from which r²SCAN+rVV10 relaxed it. A reconstruction may have been missed, and no other thickness was tried.", "The remaining notes are on the crystal's structure and ground state.", "r²SCAN+rVV10 can give a metal moments that are too large, or that the real one lacks, and can choose the wrong order."], "caution": "The crystal's structure or ground state is in some doubt; see the notes after the results.", "values": {"surface_energy_J_per_m2": 0.54, "work_function_eV": 2.36, "tensile_surface_stress_averaged_over_directions_N_per_m": 1.0, "outer_atoms_move_out_from_slab_middle_A": {"La": 0.01}, "moment_within_spheres_of_topmost_atoms_μB": {"Co": 0.83}, "their_moment_within_spheres_in_the_crystal_μB": {"Co": 0.83}}, "measured": ["Measured on LaCoSi (P4/nmm): work function 2.7 eV."], "structure": {"origin_choice": 2, "cell": {"a": 4.042, "c": 7.25}, "sites": [["La", "2c", 0.25, 0.25, 0.3092], ["Co", "2a", 0.75, 0.25, 0], ["Si", "2c", 0.25, 0.25, 0.841]], "relaxed_in": "r²SCAN+rVV10", "starting_structure": "a calculated one from the Materials Project", "slab": {"atoms": 24, "thickness_A": 14.5, "surface_cell": {"a": 5.66, "b": 5.77, "gamma": 90.0}}}, "ground_state": {"method": "r²SCAN+rVV10", "program": "dft", "energy_above_hull_meV_per_atom": 0, "magnetic_order": "antiferromagnetic", "kind_of_order_is_decided_in_this_method": false}, "notes_on_the_results": {"notes": ["The cut breaks 24.5 La–La (3.96 to 4.00 Å) bonds per nm², besides 12.2 La–Si (3.86 Å) contacts, for the two new faces together.", "The remaining notes are on the crystal's structure and ground state.", "Learned potentials relaxed some other structures of this formula and put them higher, and DFT didn't calculate them, so one may still be lower.", "The magnetic order is undecided, since the lowest states are too close to rank with confidence.", "In its magnetic order, a distortion strains the crystal by up to 1.0%, which is averaged out in the structure that is given."]}, "run_times": {"this_property": ["The learned potential PET-OMat, first guess at the structure, which DFT may not use (12 atoms): 8 s on 4 vCPUs (Intel Xeon).", "The learned potential PET-OMat, screening and relaxations of candidate slabs (at most 96 atoms, 12 faces): 3.6 min on 16 vCPUs (AMD EPYC).", "r²SCAN+rVV10 relaxation in a fixed cell (24 atoms, 49 k-points, spin-polarised, cell with vacuum, 4 steps): 35 s on 16 vCPUs (AMD EPYC).", "r²SCAN+rVV10 single point, 2 runs (spin-polarised): 29 s (12 atoms, 900 k-points) and 48 s (24 atoms, 100 k-points, cell with vacuum) on 16 vCPUs (AMD EPYC).", "Together these used 89 vCPU-minutes."]}}